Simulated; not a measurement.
{"formula": "Sc3MnRh4", "space_group": "R-3m", "property": "magnetic moments under pressure", "method": {"name": "r²SCAN, from cells of slightly less and more volume with the shape and atoms relaxed, at 0 K", "program": "dft", "known_error": "In our tests of r²SCAN on three strongly magnetic metals, the net moment's fall with pressure was within 12% of the measured one in two of them, but three times too small in YFe₂, and in 29 crystals whose d ln m/d ln V was 1 or more, another meta-GGA found no magnetic order in half, and typically differed by a factor of two in the rest."}, "notes": ["The remaining notes are on the crystal's structure and ground state.", "r²SCAN can give a metal moments that are too large, or that the real one lacks, and can choose the wrong order."], "values": {"log_moment_slope_with_log_volume": 0.44, "hydrostatic_bulk_modulus_GPa": 154}, "structure": {"cell": {"a": 4.477, "c": 21.95}, "sites": [["Sc", "3a", 0, 0, 0], ["Sc", "6c", 0, 0, 0.246], ["Mn", "3b", 0, 0, 0.5], ["Rh", "6c", 0, 0, 0.1246], ["Rh", "6c", 0, 0, 0.3755]], "relaxed_in": "r²SCAN", "starting_structure": "a guess, made by putting other elements into another crystal's structure, and relaxing or resizing it with learned potentials"}, "ground_state": {"method": "r²SCAN", "program": "dft", "energy_above_hull_meV_per_atom": 3, "magnetic_order": "ferromagnetic"}, "notes_on_the_results": {"notes": ["With 2% less and more volume (steps of 0.02 in ln V), and the shape and atoms relaxed, in the same magnetic order, the pressure changes by +3.23 and −2.95 GPa, which is a bulk modulus of 154 GPa. Each 1% of volume changes a by 0.33% and c by 0.34%.", "The integral of the spin density's size, which is 0.72 μB per atom, changes by −0.88% when squeezed and by +0.89% when stretched, so d ln m/d ln V is 0.44. The net moment changes by −0.011 and +0.011 μB per formula unit."]}, "run_times": {"this_property": ["r²SCAN relaxation in a fixed cell, 5 runs (8 atoms, 864 k-points, spin-polarised): from 12 s (2 steps) to 23 s (3 steps) on 16 vCPUs, summing to 90 s."]}}